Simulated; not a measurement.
{"molecule": "MoF5(NiPr2)", "what": "The cross section and rate for the ionisation of (diisopropylamido)pentafluoromolybdenum by electrons, with its polarisability, in the gas", "formula": "C6H14F5MoN", "ligands": {"NiPr2": "diisopropylamido"}, "about": "Each species is calculated as one molecule in vacuum, in its lowest form found. Molecules are chosen to fill series, and some have never been made.", "series": ["The ions of MoF5X, in the gas"], "method": {"structure": "The lowest form found of the neutral, a singlet, from starts that the learned potential OrbMol-v2 proposed. It was relaxed in ωB97X-D3(BJ), in PySCF.", "cross_section": "The binary-encounter-Bethe (BEB) model of Kim and Rudd (Phys. Rev. A 50, 3954), a formula with no fitted constant, on the binding and kinetic energies of Hartree–Fock orbitals from PySCF 2.15.1. Those are in def2-TZVP. The level with the largest share (99%) of the orbital that ωB97X-D3(BJ)'s ion lacks is moved to ωB97M-V's vertical ionisation energy, as is any that lies above that, and the others keep Hartree–Fock's energies, which are often too deep. The rates depend strongly on those levels, so they're rougher than the peak. It's the total over all the ions that a collision gives, but leaves out excitation followed by autoionisation. Orbitals of like energies are listed together. Atoms beyond Ne have that basis uncontracted, and SBKJC core potentials, after Huo and Kim (Chem. Phys. Lett. 319, 576). Ionisation from those cores is left out.", "on_G₀W₀'s_levels": "The same sum, on ωB97X-D3(BJ)'s orbitals in that basis, with their binding energies from PySCF's G₀W₀ (density-fitted, by analytic continuation), and with no level moved. Each estimates a band of the photoelectron spectrum, without spin–orbit coupling, though beyond about 20 eV a real band often breaks up into satellites. Levels that DFT puts deeper than 40 eV only keep DFT's energies, and are marked so. A level's make-up is Löwdin's, in the free atoms' orbitals.", "dipole_and_polarisability": "ωB97M-V without its VV10 term, in PySCF, with all electrons in x2c-TZVPPall and diffuse functions. The polarisability is the electronic part alone, from the dipole in small static fields."}, "checks_against_measurements": ["On 1 measured peak cross section of a transition metal's compound, BEB on Hartree–Fock's levels is off by 0.30 Å² (2.0%), but that is too few to judge. BEB on G₀W₀'s levels is off by 9.7%.", "The rates, and the cross sections away from the peak, aren't checked.", "On 23 measured first photoelectron bands of transition metals' compounds (mostly closed shells), G₀W₀ is off by a mean of 0.25 eV (2.6%) and at most 0.7 eV, which passes the limit of 5% that was set beforehand. Their deeper levels aren't checked.", "On 16 measured polarisabilities (of hydrides, halides, three metallocenes and OsO4), ωB97M-V is off by a mean of 0.31 Å³ (3.6%), which passes the limit of 6% that was set beforehand, as do its trends. It had no case like this one, so this counts as unchecked."], "vertical_ionisation_energy_eV": {"ωB97M-V": 9.94, "PBE0-D3(BJ)": 9.77, "r²SCAN-D4": 9.52, "B2GP-PLYP-D3(BJ)": 10.07}, "Hartree–Fock_orbitals_[binding_eV,kinetic_eV,electrons]": [[11.5, 53.8, 2, "moved to the ionisation energy"], [13.3, 41.4, 2], [14.0, 34.3, 4], [14.8, 33.5, 4], [15.3, 31.6, 4], [15.3, 37.0, 2], [16.2, 44.5, 2], [16.3, 77.3, 4], [16.5, 44.1, 2], [16.6, 85.9, 2], [17.0, 47.7, 4], [17.2, 76.6, 4], [17.5, 59.5, 2], [17.7, 77.1, 4], [18.0, 77.0, 2], [18.2, 67.0, 2], [18.7, 67.1, 2], [19.4, 63.1, 2], [19.5, 56.2, 4], [19.9, 58.4, 2], [20.2, 70.2, 2], [21.0, 77.3, 2], [22.1, 42.1, 2], [23.6, 35.9, 2], [26.3, 35.1, 4], [28.1, 41.3, 2], [30.1, 36.8, 2], [34.5, 47.1, 2], [41.9, 107.8, 6], [43.1, 104.0, 4], [57.9, 51.4, 6], [89.5, 33.7, 2], [306.7, 435.9, 12], [426.1, 602.0, 2], [715.3, 1013.4, 10]], "BEB_cross_section_Å²": {"10 eV": 0.00534, "12 eV": 0.2, "15 eV": 0.711, "20 eV": 4.11, "30 eV": 11.8, "50 eV": 19.7, "70 eV": 22.5, "100 eV": 23.3, "200 eV": 20.2, "500 eV": 12.7, "1000 eV": 7.96}, "its_peak": {"eV": 96, "Å²": 23.4}, "BEB_rate_coefficient_for_Maxwellian_electrons_m³_per_s": {"kT = 2 eV": {"value": 1.5e-16, "with_the_methods'_highest_and_lowest_ionisation_energies": [1.5e-16, 1.8e-16]}, "kT = 3 eV": {"value": 1.7e-15, "with_the_methods'_highest_and_lowest_ionisation_energies": [1.7e-15, 1.8e-15]}, "kT = 5 eV": {"value": 1.6e-14, "with_the_methods'_highest_and_lowest_ionisation_energies": [1.6e-14, 1.6e-14]}, "kT = 10 eV": {"value": 1.1e-13, "with_the_methods'_highest_and_lowest_ionisation_energies": [1.1e-13, 1.1e-13]}}, "on_G₀W₀'s_levels": {"G₀W₀_levels_[binding_eV,kinetic_eV,electrons,make-up]": [[10.3, 57.7, 2, "43% N 2p"], [12.0, 48.1, 2, "39% C 2p, 26% H 1s"], [12.9, 35.7, 4, "62% C 2p, 32% H 1s"], [13.5, 41.8, 2, "45% C 2p, 27% H 1s"], [13.5, 68.8, 2, "62% F 2p, 22% C 2p"], [13.5, 79.6, 2, "81% F 2p"], [13.7, 50.3, 4, "39% C 2p, 30% F 2p"], [13.8, 90.1, 2, "96% F 2p"], [14.0, 50.1, 2, "38% C 2p, 35% F 2p"], [14.3, 31.5, 2, "62% C 2p, 32% H 1s"], [14.4, 84.1, 4, "91% F 2p"], [14.6, 75.5, 2, "78% F 2p"], [14.9, 46.3, 4, "44% C 2p, 30% F 2p"], [15.1, 73.2, 6, "77% F 2p"], [15.6, 41.1, 4, "50% C 2p, 22% F 2p"], [15.8, 51.2, 2, "41% F 2p, 35% C 2p"], [16.0, 62.5, 2, "58% F 2p"], [16.6, 58.3, 4, "51% F 2p"], [17.1, 61.6, 4, "52% F 2p, 20% Mo 4d"], [17.7, 35.5, 2, "47% C 2p"], [17.7, 78.5, 2, "71% F 2p, 20% Mo 4d"], [19.3, 41.0, 2, "25% C 2p, 22% H 1s"], [20.8, 36.5, 2, "28% C 2s, 26% H 1s"], [23.1, 36.0, 4, "48% C 2s, 32% H 1s"], [24.2, 42.4, 2, "39% C 2s, 22% H 1s"], [25.9, 37.7, 2, "61% C 2s"], [28.9, 47.0, 2, "39% N 2s, 31% C 2s"], [35.1, 109.4, 6, "94% F 2s"], [36.1, 104.9, 4, "85% F 2s"], [50.8, 50.8, 6, "95% Mo 4p", "DFT's"], [77.9, 33.5, 2, "97% Mo 4s", "DFT's"], [280.5, 435.5, 12, "99% C 1s", "DFT's"], [394.1, 601.4, 2, "100% N 1s", "DFT's"], [673.7, 1012.8, 10, "100% F 1s", "DFT's"]], "BEB_cross_section_Å²": {"12 eV": 0.143, "15 eV": 1.37, "20 eV": 6.8, "30 eV": 16.0, "50 eV": 24.7, "70 eV": 27.7, "100 eV": 28.2, "200 eV": 24.0, "500 eV": 14.9, "1000 eV": 9.26}, "its_peak": {"eV": 91, "Å²": 28.3}, "BEB_rate_coefficient_for_Maxwellian_electrons_m³_per_s": {"kT = 2 eV": 2.3e-16, "kT = 3 eV": 2.7e-15, "kT = 5 eV": 2.4e-14, "kT = 10 eV": 1.5e-13}, "agreement": "Its first level, at 10.31 eV, is 4% above ωB97M-V's vertical ionisation energy. Its peak is 21% above that on Hartree–Fock's levels, and its rate at kT = 3 eV is 57% above theirs."}, "in_ωB97M-V": {"dipole_moment_D": 6.85, "mean_polarisability_Å³": 19.9}, "atoms_in_ωB97X-D3(BJ)_Å": "Mo 0.000 0.000 0.000; F -0.160 1.518 -1.077; F 0.344 1.152 1.407; F 1.796 0.047 -0.411; F -1.781 0.068 0.475; F -0.513 -0.981 -1.486; C 2.081 -0.873 2.635; C 1.550 -1.988 1.737; C 2.624 -2.530 0.788; N 0.330 -1.569 1.001; C -0.800 -2.548 1.052; C -1.412 -2.537 2.453; C -0.389 -3.936 0.565; H 2.884 -1.283 3.266; H 2.496 -0.040 2.051; H 1.291 -0.476 3.288; H 1.231 -2.813 2.390; H 3.438 -2.962 1.392; H 2.230 -3.318 0.133; H 3.045 -1.733 0.163; H -1.564 -2.183 0.356; H -2.308 -3.176 2.463; H -0.714 -2.923 3.212; H -1.713 -1.517 2.733; H -1.287 -4.572 0.535; H 0.341 -4.422 1.229; H 0.025 -3.887 -0.452", "run_times": ["ωB97X-D3(BJ) relaxations of a neutral species, with its vibrations, and its single points in four functionals and with spin–orbit coupling, and its ions at that structure, its Hartree–Fock orbitals and its dipole in small fields, in PySCF (27 atoms): 3,282 s on 16 vCPUs (AMD EPYC).", "ωB97X-D3(BJ) single points of a neutral and its cation, with the neutral's Hartree–Fock orbitals and G0W0 levels, in PySCF (27 atoms): 646 s on 16 vCPUs (AMD EPYC)."]}